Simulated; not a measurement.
{"formula": "CaSi(PO4)2", "space_group": "C2/m", "property": "infrared spectrum", "method": {"name": "r²SCAN, from the harmonic vibrations at Γ and the Born charges", "program": "dft", "known_error": "In our tests of r²SCAN on 200 measured infrared and Raman lines of 41 crystals, half of the frequencies were within 1.6% and nine in ten within 7%, soft ones worst, but no intensity was compared with a measurement."}, "notes": ["By symmetry, the optical modes are 9Ag + 6Bg, seen in Raman spectra alone; and 7Au + 11Bu, seen in infrared spectra alone.", "Only a few kinds of bond are examined in naming a mode's motion, so it may also stretch others.", "The lines are at their harmonic, transverse frequencies. Stability away from Γ wasn't calculated. Intensities are areas, averaged over directions and for a mole of the formula as it's written. A relative one has the largest as 100, and is null where symmetry forbids the line. Brackets give the direction of the field that is absorbed. Only the main shares of the kinetic energy are given.", "The remaining notes are on the crystal's structure and ground state.", "The gap in r²SCAN is typically 20 to 30% too narrow, by our tests."], "caution": "Some of these results are doubtful; see the notes after them.", "structure": {"cell": {"a": 7.652, "b": 4.995, "c": 6.903, "beta": 93.08}, "sites": [["Ca", "2a", 0, 0, 0], ["Si", "2c", 0, 0, 0.5], ["P", "4i", 0.3628, 0, 0.7119], ["O", "4i", 0.2223, 0, 0.5475], ["O", "4i", 0.3015, 0, 0.9148], ["O", "8j", 0.0217, 0.2465, 0.313]], "relaxed_in": "r²SCAN", "starting_structure": "a calculated one from the Open Quantum Materials Database"}, "values": {"infrared_active_lines": 18, "strongest_line_cm-1": 976, "its_intensity_km_per_mol": 1836, "total_intensity_km_per_mol": 9918, "highest_polar_longitudinal_frequency_cm-1": 1269, "lines": [{"frequency_cm-1": 43, "symmetry": "Au (∥ b)", "relative_intensity": 12, "raman_active": false, "kinetic_energy": "Ca 69%, O 28%"}, {"frequency_cm-1": 151, "symmetry": "Bu (⊥ b)", "relative_intensity": 7, "raman_active": false, "kinetic_energy": "Ca 83%"}, {"frequency_cm-1": 152, "symmetry": "Bg", "relative_intensity": null, "raman_active": true, "kinetic_energy": "O 100%", "motion": "turns PO₄ groups"}, {"frequency_cm-1": 207, "symmetry": "Ag", "relative_intensity": null, "raman_active": true, "kinetic_energy": "O 74%, P 26%", "motion": "shifts PO₄ groups"}, {"frequency_cm-1": 209, "symmetry": "Au (∥ b)", "relative_intensity": 0, "raman_active": false, "kinetic_energy": "O 78%", "motion": "turns PO₄ groups"}, {"frequency_cm-1": 229, "symmetry": "Bu (⊥ b)", "relative_intensity": 17, "raman_active": false, "kinetic_energy": "Ca 59%, O 35%"}, {"frequency_cm-1": 245, "symmetry": "Bg", "relative_intensity": null, "raman_active": true, "kinetic_energy": "O 73%, P 27%", "motion": "shifts PO₄ groups"}, {"frequency_cm-1": 258, "symmetry": "Ag", "relative_intensity": null, "raman_active": true, "kinetic_energy": "O 76%, P 24%", "motion": "shifts PO₄ groups"}, {"frequency_cm-1": 278, "symmetry": "Bu (⊥ b)", "relative_intensity": 12, "raman_active": false, "kinetic_energy": "O 72%, Ca 23%", "motion": "turns PO₄ groups"}, {"frequency_cm-1": 307, "symmetry": "Au (∥ b)", "relative_intensity": 0, "raman_active": false, "kinetic_energy": "O 99%", "motion": "turns PO₄ groups"}, {"frequency_cm-1": 319, "symmetry": "Bg", "relative_intensity": null, "raman_active": true, "kinetic_energy": "O 99%", "motion": "turns PO₄ groups"}, {"frequency_cm-1": 427, "symmetry": "Ag", "relative_intensity": null, "raman_active": true, "kinetic_energy": "O 77%, P 23%"}, {"frequency_cm-1": 427, "symmetry": "Au (∥ b)", "relative_intensity": 80, "raman_active": false, "kinetic_energy": "Si 49%, O 45%"}, {"frequency_cm-1": 444, "symmetry": "Bu (⊥ b)", "relative_intensity": 11, "raman_active": false, "kinetic_energy": "O 83%, Si 16%", "motion": "bends PO₄ groups"}, {"frequency_cm-1": 476, "symmetry": "Bu (⊥ b)", "relative_intensity": 28, "raman_active": false, "kinetic_energy": "Si 47%, O 38%"}, {"frequency_cm-1": 496, "symmetry": "Ag", "relative_intensity": null, "raman_active": true, "kinetic_energy": "O 100%", "motion": "bends PO₄ groups"}, {"frequency_cm-1": 511, "symmetry": "Au (∥ b)", "relative_intensity": 0, "raman_active": false, "kinetic_energy": "O 95%", "motion": "bends PO₄ groups"}, {"frequency_cm-1": 527, "symmetry": "Bg", "relative_intensity": null, "raman_active": true, "kinetic_energy": "O 95%", "motion": "bends PO₄ groups"}, {"frequency_cm-1": 552, "symmetry": "Bu (⊥ b)", "relative_intensity": 22, "raman_active": false, "kinetic_energy": "O 69%, P 31%", "motion": "bends PO₄ groups"}, {"frequency_cm-1": 558, "symmetry": "Ag", "relative_intensity": null, "raman_active": true, "kinetic_energy": "O 66%, P 34%", "motion": "bends PO₄ groups"}, {"frequency_cm-1": 588, "symmetry": "Bg", "relative_intensity": null, "raman_active": true, "kinetic_energy": "O 70%, P 30%", "motion": "bends PO₄ groups"}, {"frequency_cm-1": 622, "symmetry": "Bu (⊥ b)", "relative_intensity": 43, "raman_active": false, "kinetic_energy": "Si 70%, O 28%", "motion": "stretches Si–O"}, {"frequency_cm-1": 630, "symmetry": "Au (∥ b)", "relative_intensity": 2, "raman_active": false, "kinetic_energy": "O 45%, P 27%, Si 27%", "motion": "bends PO₄ groups"}, {"frequency_cm-1": 688, "symmetry": "Ag", "relative_intensity": null, "raman_active": true, "kinetic_energy": "O 85%, P 15%", "motion": "bends PO₄ groups"}, {"frequency_cm-1": 733, "symmetry": "Bu (⊥ b)", "relative_intensity": 22, "raman_active": false, "kinetic_energy": "O 43%, Si 30%, P 27%", "motion": "bends PO₄ groups"}, {"frequency_cm-1": 944, "symmetry": "Bg", "relative_intensity": null, "raman_active": true, "kinetic_energy": "O 64%, P 36%", "motion": "stretches P–O antisymmetrically"}, {"frequency_cm-1": 976, "symmetry": "Au (∥ b)", "relative_intensity": 100, "raman_active": false, "kinetic_energy": "O 61%, P 39%", "motion": "stretches P–O antisymmetrically"}, {"frequency_cm-1": 1001, "symmetry": "Ag", "relative_intensity": null, "raman_active": true, "kinetic_energy": "O 74%, P 26%", "motion": "stretches P–O antisymmetrically"}, {"frequency_cm-1": 1013, "symmetry": "Bu (⊥ b)", "relative_intensity": 33, "raman_active": false, "kinetic_energy": "O 84%", "motion": "stretches P–O"}, {"frequency_cm-1": 1083, "symmetry": "Ag", "relative_intensity": null, "raman_active": true, "kinetic_energy": "O 90%", "motion": "stretches P–O"}, {"frequency_cm-1": 1109, "symmetry": "Bu (⊥ b)", "relative_intensity": 61, "raman_active": false, "kinetic_energy": "O 76%, P 21%", "motion": "stretches P–O"}, {"frequency_cm-1": 1157, "symmetry": "Bu (⊥ b)", "relative_intensity": 89, "raman_active": false, "kinetic_energy": "O 65%, P 35%", "motion": "stretches P–O antisymmetrically"}, {"frequency_cm-1": 1235, "symmetry": "Ag", "relative_intensity": null, "raman_active": true, "kinetic_energy": "O 58%, P 42%", "motion": "stretches P–O antisymmetrically"}]}, "ground_state": {"method": "r²SCAN", "program": "dft", "energy_above_hull_meV_per_atom": 17, "magnetic_order": "none"}, "notes_on_the_results": {"notes": ["The second strongest line, at 1157 cm⁻¹, is 89% as strong as the strongest, so a small error could make them change places.", "The Born charges, as means over directions and each element's atoms, are 2.54 for Ca, 4.22 for Si, 3.58 for P and −1.74 for O. A line's dipole needn't follow from the mean Born charges, since their principal values run from −2.87 to −1.09 for O.", "The polar mode at 43 cm⁻¹ is so soft that a small error in the forces would move it far."]}, "run_times": {"this_property": ["r²SCAN DFPT Γ-point phonons, permittivity and Born charges with their ground state (12 atoms, 75 k-points, further k-points of its own for the field's response): 18 s on 16 vCPUs (Intel Xeon)."]}}